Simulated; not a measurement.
{"formula": "MgCo4Sn6", "space_group": "I-42m", "property": "orbital make-up of the electronic states", "method": {"name": "r²SCAN, with Löwdin's projections of the states", "program": "our DFT code", "known_error": "In our tests on 61 crystals, our DFT code and VASP agreed within 0.05 eV on a centre and 1 point on a share nine times in ten, but another choice of orbitals often changes a share by 10 to 60% of itself, and typically moves a centre by 0.1 eV, or by 0.3 for an early metal's d and 0.7 for a metal's p."}, "notes": ["Our DFT code projects the states on free atoms' orbitals, made orthogonal by Löwdin's method, and our own script averages over energy, so counts and shares are approximate.", "A shell's centre is the mean energy of the middle 80% of its filled states, over all its element's atoms, and its marks are the means around their 10% and 90% points. Its count includes its share of the bonds, so a formally empty shell has one too.", "Energies are from the Fermi level, and states are counted down to −12 eV, or −17 for Sn 5s and Sn 5p. A shell may have gaps between its marks, so its centre is a mean and needn't be a level. Weight in a distant band can pull a mark far out, and the centre too.", "Densities of states are of both spins, and are converged to about 5%, except beside narrow peaks and in dips. Those at the Fermi level are averaged over about 0.1 eV, so beside a steep edge they take in its tail.", "The rest of the states lies in shells that aren't named, such as most elements' outer s, or in no orbital, as between the atoms. Most metals' empty p shells aren't projected on, so their neighbours' counts and shares take in part of that weight.", "These states are calculated without spin–orbit coupling, which would split Sn 5p.", "The remaining notes are on the crystal's structure and ground state.", "r²SCAN puts the magnetic metals Cr, Fe and Co too low in energy beside many of their compounds, so one that has been made can seem unstable, most of all where that element is among its competing phases. r²SCAN puts grey tin, the reference for Sn, about 0.1 eV per atom too far below white tin, the metal (against the real difference in Mehl et al., arXiv:2010.07168). So a metal's formation energy can be about 0.1 eV too high for each Sn atom, as our fit to measured intermetallics also finds, with a wide scatter. That changes its energy above the hull only where elemental Sn is a competing phase."], "values": {"filled_shells": {"Co 3d": {"electrons_per_atom": 8.1, "centre_eV": -1.79, "lower_mark_eV": -3.5, "upper_mark_eV": -0.9}, "Sn 5s": {"electrons_per_atom": 1.5, "centre_eV": -7.85, "lower_mark_eV": -10.6, "upper_mark_eV": -3.5}, "Sn 5p": {"electrons_per_atom": 2.8, "centre_eV": -3.83, "lower_mark_eV": -8.3, "upper_mark_eV": -1.4}}, "states_at_the_fermi_level_per_eV_per_atom": 0.42, "mean_states_per_eV_per_atom_in_ranges_from_the_fermi_level": {"−1.5 to 0 eV": 1.01, "−0.3 to 0 eV": 0.35, "0 to 0.3 eV": 0.46, "0 to 1.5 eV": 0.49}, "shares_at_the_fermi_level_percent": {"Co 3d": 68, "Sn 5p": 23, "Sn 5s": 4, "the rest": 5}, "states_at_the_fermi_level_per_eV_per_atom_of_its_element": {"Co 3d": 0.78, "Sn 5s": 0.031, "Sn 5p": 0.18}}, "structure": {"cell": {"a": 6.578, "c": 9.345}, "sites": [["Mg", "2a", 0, 0, 0], ["Co", "8i", 0.175, 0.175, 0.4267], ["Sn", "4c", 0, 0.5, 0], ["Sn", "8i", 0.1673, 0.1673, 0.7119]], "relaxed_in": "r²SCAN", "starting_structure": "a calculated one from the Open Quantum Materials Database"}, "ground_state": {"method": "r²SCAN", "program": "our DFT code", "energy_above_hull_meV_per_atom": 52, "magnetic_order": "none"}, "notes_on_the_results": {"notes": ["Within 1.5 eV of the Fermi level the density of states, per eV and atom and averaged over about 0.1 eV, is highest (2.33) at −1.15 eV. It stays above half of that from −2.23 to −0.98 eV, which reaches beyond those 1.5 eV. Within 1.5 eV of the Fermi level it is lowest (0.17) at −0.55 eV."]}, "run_times": {"this_property": ["Our DFT code, r²SCAN single point with density of states (11 atoms, 8×8×8 k-mesh, 14×14×14 k-mesh for the density of states): 44 s on 16 vCPUs (AMD EPYC)."]}}